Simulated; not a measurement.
{"formula": "LiPaGeS4", "space_group": "Imma", "property": "electric field gradients and quadrupole couplings", "method": {"name": "r²SCAN", "program": "dft", "known_error": "In our tests on 74 crystals, 83 quadrupole couplings of various elements lay typically 10% from the measured ones, and within 25% four times in five, though small ones can be far off."}, "notes": ["The gradients are for atoms at rest. Vzz is the tensor's principal value of largest size. A coupling is the size of eQVzz/h, for the isotope's tabulated quadrupole moment Q (Stone, IAEA, INDC(NDS)-0833, 2021). A site's number counts its element's sites in the structure's order. The gradients are calculated with harder PAW data than usual, which can change the gradients at elements other than Pa by about a tenth.", "Spin–orbit coupling is left out, which can move the gradients at and beside Pa. In our tests it moved some heavy elements' by next to nothing, and Bi's in Bi₂Se₃ by over half.", "The remaining notes are on the crystal's structure and ground state.", "Few compounds of Pa have been made, so a missing competing phase is likelier than usual.", "With spin–orbit coupling a gap in r²SCAN is usually too narrow, so it needn't be nearer the real one than the gap without."], "caution": "Some of these results are doubtful; see the notes after them.", "structure": {"cell": {"a": 7.588, "b": 8.092, "c": 11.046}, "sites": [["Li", "4e", 0, 0.25, 0.6427], ["Pa", "4a", 0, 0, 0], ["Ge", "4c", 0.25, 0.25, 0.25], ["S", "8h", 0, 0.0152, 0.2332], ["S", "8i", 0.2343, 0.25, 0.0061]], "relaxed_in": "r²SCAN", "starting_structure": "a calculated one from the Alexandria database"}, "values": {"sites": {"Li": {"Vzz_1e21_V_per_m2": 0.037, "asymmetry": 0.95, "isotope": "7Li", "quadrupole_coupling_size_MHz": 0.036, "highest_NQR_line_MHz": 0.02}, "Pa": {"Vzz_1e21_V_per_m2": -22.8, "asymmetry": 0.99}, "Ge": {"Vzz_1e21_V_per_m2": 2.06, "asymmetry": 0.57, "isotope": "73Ge", "quadrupole_coupling_size_MHz": 9.78, "highest_NQR_line_MHz": 1.59}, "S1": {"Vzz_1e21_V_per_m2": -5.33, "asymmetry": 0.16, "isotope": "33S", "quadrupole_coupling_size_MHz": 8.94, "highest_NQR_line_MHz": 4.49}, "S2": {"Vzz_1e21_V_per_m2": 3.69, "asymmetry": 0.24, "isotope": "33S", "quadrupole_coupling_size_MHz": 6.2, "highest_NQR_line_MHz": 3.13}}}, "ground_state": {"method": "r²SCAN", "program": "dft", "energy_above_hull_meV_per_atom": 52, "magnetic_order": "none"}, "notes_on_the_results": {"notes": ["Where the asymmetry is near 1, Vzz's sign and axis say little.", "The remaining notes are on the crystal's structure and ground state.", "At its size, the gap in r²SCAN is typically 20 to 40% too narrow, by our tests, and can be under half the real one."]}, "run_times": {"this_property": ["r²SCAN single point with electric field gradients (14 atoms, 5×5×5 k-mesh, 800 eV cutoff): 2.3 min on 4 vCPUs (Intel Xeon)."]}}